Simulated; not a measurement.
{"formula": "IrSn", "space_group": "P6/mmm", "property": "plasma frequency and Fermi velocity", "method": {"name": "r²SCAN", "program": "The DFT code and BoltzTraP2 26.3.1", "known_error": "In our tests on 28 metals, its plasma frequencies missed the measured ones by 13% in the median and were mostly too high, most of all in the magnets Fe and FeSn, at 1.7 and 2.6 times the measured."}, "notes": ["BoltzTraP2 interpolated the bands from 363 irreducible k-points. The sums over the Fermi surface are at 300 K, without spin–orbit coupling. The plasma frequency is Drude's, unscreened. All electrons are taken to have one mean free path λ, which isn't calculated. Correlations that make electrons heavier are left out."], "caution": "Some of these results are doubtful; see the notes after them.", "structure": {"cell": {"a": 5.62, "c": 4.342}, "sites": [["Ir", "3f", 0.5, 0, 0], ["Sn", "1a", 0, 0, 0], ["Sn", "2d", "1/3", "2/3", 0.5]], "relaxed_in": "r²SCAN", "starting_structure": "a guess, made by putting other elements into another crystal's structure, and relaxing or resizing it with learned potentials"}, "values": {"plasma_frequency_eV": 5.67, "rms_fermi_velocity_1e5_m_per_s": 9.69, "resistivity_times_mean_free_path_1e-16_ohm_m2": 15.3, "lowest_plasma_frequency_eV": 2.58, "highest_plasma_frequency_eV": 9.11, "resistivity_times_mean_free_path_along_best_axis_1e-16_ohm_m2": 6.21, "resistivity_times_mean_free_path_along_worst_axis_1e-16_ohm_m2": 56.5}, "ground_state": {"method": "r²SCAN", "program": "dft", "energy_above_hull_meV_per_atom": 78, "magnetic_order": "none"}, "notes_on_the_results": {"notes": ["The plasma frequency is 2.58 eV in the ab plane and 9.11 along c, with a root mean square of 5.67. On their own k-mesh, these sums have 0.26 states per eV and atom at the Fermi level.", "The resistivity times λ is 56.5 × 10⁻¹⁶ Ω m² in the ab plane and 6.21 along c, with a harmonic mean of 15.3.", "Its free electrons move almost only along one direction. Such a metal often opens a gap by a Peierls distortion, which needs a larger cell or less symmetry than the relaxation allows.", "The remaining notes are on the crystal's structure and ground state.", "The crystal lies 78 meV per atom above another structure of this formula, a measured one (COD 1522618) in space group P6_3/mmc."]}, "run_times": {"this_property": ["r²SCAN single point with band energies, 2 runs (6 atoms, 441 k-points): 10 s (bands at 72 k-points) and 12 s (bands at 152 k-points) on 4 vCPUs (Intel Xeon).", "r²SCAN single point with band energies, 3 runs (6 atoms, 441 k-points): from 5 s (bands at 363 k-points) to 17 s (bands at 320 k-points) on 16 vCPUs, summing to 31 s.", "BoltzTraP2, band interpolation and Boltzmann transport, 3 runs (6 atoms, 5 bands): from 7 s (72 irreducible k-points) to 7 s (363 irreducible k-points) on 4 vCPUs (AMD EPYC), summing to 21 s.", "Together these used 11 vCPU-minutes."]}}